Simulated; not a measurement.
{"formula": "SrAl2P2", "space_group": "P6_3/mmc", "property": "spin–orbit splittings at the band edges", "method": {"name": "r²SCAN with spin–orbit coupling", "program": "dft", "known_error": "In our tests on 11 semiconductors with no atom heavier than tellurium, r²SCAN's split-off energies were typically 5% under the measured ones (in Carrier and Wei, arXiv:cond-mat/0403409), while its gaps are usually too narrow, and its spin splittings have had only one test against measurement (Sakano et al., arXiv:1205.3005)."}, "notes": ["The bands, and so the gap, were made self-consistent with spin–orbit coupling, with no atom moved.", "The crystal has an inversion, which with time reversal keeps every level twofold, so no band's spins are split."], "caution": "The crystal's structure or ground state is in some doubt; see the notes after the results.", "structure": {"cell": {"a": 3.903, "c": 17.29}, "sites": [["Sr", "2a", 0, 0, 0], ["Al", "4f", "1/3", "2/3", 0.1752], ["P", "4f", "1/3", "2/3", 0.6193]], "relaxed_in": "r²SCAN", "starting_structure": "a guess, made by putting other elements into another crystal's structure, and relaxing or resizing it with learned potentials"}, "values": {"r²SCAN_gap_without_the_coupling_eV": 0.4, "r²SCAN_gap_with_the_coupling_eV": 0.4, "valence_top_at": "Γ", "conduction_bottom_at": "M", "valence_spin_splitting_meV": 0, "valence_spin_splitting_coefficient_α_eV_Å": 0, "conduction_spin_splitting_meV": 0, "conduction_spin_splitting_coefficient_α_eV_Å": 0}, "ground_state": {"method": "r²SCAN", "program": "dft", "energy_above_hull_meV_per_atom": 52, "magnetic_order": "none"}, "notes_on_the_results": {"notes": ["Without the coupling, neither edge is a threefold level that lies clear of the other bands, so no split-off energy is given.", "The remaining notes are on the crystal's structure and ground state.", "In r²SCAN, a gap as narrow as this crystal's is often half the real one, or less."]}, "run_times": {"this_property": ["r²SCAN+SOC single point with band energies (10 atoms, 98 k-points, with a search for the band edges over many further k-points): 8 s on 16 vCPUs (AMD EPYC)."]}}